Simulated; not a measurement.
{"formula": "NaSn2(AsO4)3", "space_group": "R-3c", "property": "spin–orbit splittings at the band edges", "method": {"name": "r²SCAN with spin–orbit coupling", "program": "dft", "known_error": "In our tests on 11 semiconductors with no atom heavier than tellurium, r²SCAN's split-off energies were typically 5% under the measured ones (in Carrier and Wei, arXiv:cond-mat/0403409), while its gaps are usually too narrow, and its spin splittings have had only one test against measurement (Sakano et al., arXiv:1205.3005)."}, "notes": ["The bands, and so the gap, were made self-consistent with spin–orbit coupling, with no atom moved.", "The crystal has an inversion, which with time reversal keeps every level twofold, so no band's spins are split.", "The remaining notes are on the crystal's structure and ground state.", "The gap in r²SCAN is typically 20 to 30% too narrow, by our tests."], "caution": "The crystal's structure or ground state is in some doubt; see the notes after the results.", "values": {"r²SCAN_gap_without_the_coupling_eV": 2.92, "r²SCAN_gap_with_the_coupling_eV": 2.92, "valence_top_at": "Γ", "conduction_bottom_at": "Γ", "valence_spin_splitting_meV": 0, "valence_spin_splitting_coefficient_α_eV_Å": 0, "conduction_spin_splitting_meV": 0, "conduction_spin_splitting_coefficient_α_eV_Å": 0}, "structure": {"cell": {"a": 9.017, "c": 22.728}, "sites": [["Na", "6b", 0, 0, 0], ["Sn", "12c", 0, 0, 0.1431], ["As", "18e", 0.2904, 0, 0.25], ["O", "36f", 0.0239, 0.1813, 0.9165], ["O", "36f", 0.0232, 0.2031, 0.1882]], "relaxed_in": "r²SCAN", "starting_structure": "a calculated one from the Materials Cloud three-dimensional crystals database, as copied in the data set Massive Atomic Diversity"}, "ground_state": {"method": "r²SCAN", "program": "dft", "energy_above_hull_meV_per_atom": 6, "magnetic_order": "none"}, "notes_on_the_results": {"notes": ["Without the coupling, neither edge is a threefold level that lies clear of the other bands, so no split-off energy is given.", "The remaining notes are on the crystal's structure and ground state.", "The crystal lies 6 meV per atom above another structure of this formula, one built by analogy with a form of NaSn₂P₃O₁₂, in space group R-3."]}, "run_times": {"this_property": ["r²SCAN+SOC single point with band energies (36 atoms, 16 k-points, with a search for the band edges over many further k-points): 24 s on 16 vCPUs (AMD EPYC)."]}}